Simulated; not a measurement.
{"formula": "HfZr3O", "space_group": "Pm-3m", "property": "electric field gradients and quadrupole couplings", "method": {"name": "r²SCAN", "program": "dft", "known_error": "In our tests on 74 crystals, 83 quadrupole couplings of various elements lay typically 10% from the measured ones, and within 25% four times in five, though small ones can be far off."}, "notes": ["The gradients are for atoms at rest. Vzz is the tensor's principal value of largest size. A coupling is the size of eQVzz/h, for the isotope's tabulated quadrupole moment Q (Stone, IAEA, INDC(NDS)-0833, 2021).", "Spin–orbit coupling is left out, which can move the gradients at and beside Hf. In our tests it moved some heavy elements' by next to nothing, and Bi's in Bi₂Se₃ by over half."], "caution": "Some of these results are doubtful; see the notes after them.", "values": {"sites": {"Hf": {"Vzz_1e21_V_per_m2": 0.0}, "Zr": {"Vzz_1e21_V_per_m2": 0.58, "asymmetry": 0.0, "Vzz_axis": "along ⟨100⟩ (towards a neighbouring O)", "isotope": "91Zr", "quadrupole_coupling_size_MHz": 2.49, "highest_NQR_line_MHz": 0.746}, "O": {"Vzz_1e21_V_per_m2": 0.0}}}, "structure": {"cell": {"a": 4.534}, "sites": [["Hf", "1a", 0, 0, 0], ["Zr", "3c", 0, 0.5, 0.5], ["O", "1b", 0.5, 0.5, 0.5]], "relaxed_in": "r²SCAN", "starting_structure": "a calculated one from the Alexandria database"}, "ground_state": {"method": "r²SCAN", "program": "dft", "energy_above_hull_meV_per_atom": 38, "magnetic_order": "none"}, "notes_on_the_results": {"notes": ["At Zr, a coarser mesh of k-points changes the gradient by 16%.", "Among the atoms of Zr, Vzz lies along 3 different directions."]}, "run_times": {"this_property": ["r²SCAN single point with electric field gradients, 2 runs (5 atoms): 7 s (2,048 k-points) and 11 s (4,394 k-points) on 4 vCPUs (AMD EPYC)."]}}